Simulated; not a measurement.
{"formula": "BaCrF7", "space_group": "P2_1/c", "property": "magnetic moments under pressure", "method": {"name": "r²SCAN+U (U = 1 eV on Cr), from cells of slightly less and more volume with the shape and atoms relaxed, at 0 K", "program": "dft", "known_error": "In our tests of r²SCAN on three strongly magnetic metals, the net moment's fall with pressure was within 12% of the measured one in two of them, but three times too small in YFe₂, and in 29 crystals whose d ln m/d ln V was 1 or more, another meta-GGA found no magnetic order in half, and typically differed by a factor of two in the rest."}, "notes": ["The remaining notes are on the crystal's structure and ground state.", "r²SCAN+U can choose the wrong magnetic order, or give one to a crystal that really has none."], "caution": "The crystal's structure or ground state is in some doubt; see the notes after the results.", "structure": {"cell": {"a": 5.332, "b": 9.785, "c": 9.811, "beta": 93.68}, "sites": [["Ba", "4e", 0.2463, 0.2091, 0.0022], ["Cr", "4e", 0.317, 0.6052, 0.1922], ["F", "4e", 0.044, 0.6877, 0.2488], ["F", "4e", 0.0979, 0.5329, 0.5816], ["F", "4e", 0.1558, 0.0458, 0.6392], ["F", "4e", 0.2459, 0.6893, 0.0277], ["F", "4e", 0.396, 0.5347, 0.3599], ["F", "4e", 0.4035, 0.0431, 0.3723], ["F", "4e", 0.5053, 0.7444, 0.7456]], "relaxed_in": "r²SCAN+U (U = 1 eV on Cr)", "starting_structure": "a calculated one from the Materials Project"}, "values": {"log_moment_slope_with_log_volume": 0.05, "hydrostatic_bulk_modulus_GPa": 34.5}, "ground_state": {"method": "r²SCAN+U", "program": "dft", "energy_above_hull_meV_per_atom": 16, "magnetic_order": "ferromagnetic", "kind_of_order_is_decided_in_this_method": false}, "notes_on_the_results": {"notes": ["With 2% less and more volume (steps of 0.02 in ln V), and the shape and atoms relaxed, in the same magnetic order, the pressure changes by +0.73 and −0.65 GPa, which is a bulk modulus of 34.5 GPa. Each 1% of volume changes a by 0.23%, b by 0.37% and c by 0.40%, and the angles too.", "The integral of the spin density's size, which is 0.26 μB per atom, changes by −0.10% when squeezed and by +0.09% when stretched, so d ln m/d ln V is 0.05. The net moment doesn't change.", "The remaining notes are on the crystal's structure and ground state.", "The magnetic order is undecided, since the lowest states are too close to rank with confidence.", "The ground state's Fermi level lies less than 0.1 eV above a gap of about 0.3 eV, with 2 electrons between them for every 36 atoms, and less than 0.1 eV below a gap of about 0.6 eV, with 2 holes between them for every 36 atoms.", "The crystal comes out as a metal with its U, which suits insulators: a U favours moments, and an order of charges or orbitals that would open a gap can be missed."]}, "run_times": {"this_property": ["r²SCAN+U relaxation in a fixed cell, 9 runs (36 atoms, 200 k-points, spin-polarised): from 2.3 min (2 steps) to 5.3 min (6 steps) on 16 vCPUs, summing to 33 min."]}}